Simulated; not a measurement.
{"formula": "Sr2Cu2CoO2Se2", "space_group": "I4/mmm", "property": "lattice thermal conductivity", "of": {"temperature_K": 600}, "method": {"name": "the phonons' Boltzmann equation with three-phonon, four-phonon and isotope scattering but none by spins, and wave-like tunnelling between branches, on forces from r²SCAN", "program": "The DFT code, phono3py 4.13 and FourPhonon 1.3, with our own scripts for the force constants", "known_error": "In our tests near 300 K, some in PBEsol, crystals that were too anharmonic for this method or had imaginary modes came out at 0.3 to 4 times the measured value."}, "notes": ["Wavevectors q are in the reciprocal axes of the conventional cell.", "The remaining notes are on the crystal's structure and ground state.", "r²SCAN can choose the wrong magnetic order, or give one to a crystal that really has none."], "caution": "Some of these results are doubtful; see the notes after them.", "structure": {"cell": {"a": 4.031, "c": 18.382}, "sites": [["Sr", "4e", 0, 0, 0.4119], ["Cu", "4d", 0, 0.5, 0.25], ["Co", "2a", 0, 0, 0], ["O", "4c", 0, 0.5, 0], ["Se", "4e", 0, 0, 0.1689]], "relaxed_in": "r²SCAN", "starting_structure": "a measured one from the Crystallography Open Database"}, "values": {"conductivity_W_per_m_K": null}, "ground_state": {"method": "r²SCAN", "program": "dft", "energy_above_hull_meV_per_atom": 36, "magnetic_order": "antiferromagnetic"}, "notes_on_the_results": {"notes": ["The conductivity isn't settled, since in displacements as large as thermal motion's at 600 K the cubic forces are 33.0% of the harmonic ones, and we trust force constants of the lattice at rest only up to 30%. The fitted force constants give no imaginary phonon.", "Its phonons' widths are on average 32.3% of their frequencies, counting none as over 100%, where we trust this perturbation theory only up to 8%. Without four-phonon scattering, whose calculated rates are unsure once they are so high, the mean width would be 16.0%. The solution itself came to 0.65 W/(m K), as a mean over directions. That and the figures below may be far off, and count as no values. In our tests, crystals that were too anharmonic mostly came out at 0.4 to 0.9 times their measured conductivities, but CuI at 4 times. The force constants were fitted to the forces in 46 randomly displaced supercells, with Born charges found by perturbation theory with PBEsol+U, on the crystal as relaxed in that, with a U of 3.32 eV on Co.", "By direction, the solution came to 0.84 W/(m K) in the plane of a and b, and 0.28 along c.", "The forces are those of the antiferromagnetic state that was calculated, at 0 K. Its spins then have less symmetry than the crystal, so the fit averages the force constants over their domains, and misses the harmonic forces by 5.6%. Heat that the spins carry is left out, and so is their scattering of phonons. That scattering would lower the lattice's part, above all where the spins are disordered. In our test at 300 K, MnF₂, MnO and MnTe, and NiO and Fe₂O₃ with a U, came out at 0.7 to 1.4 times their measured conductivities, but Cr₂O₃ at 3.4 times.", "The heat capacity is 2.44 MJ/(m³ K). In displacements as large as classical thermal motion's, the cubic forces are 33% of the harmonic ones. The strongest bonds set that figure, which says little of a loosely held atom. Over all the modes, most of which carry little heat, the phonons' widths are on average 32.3% of their frequencies, and would be 16.0% without four-phonon scattering. Four-phonon collisions make 26% of the scattering of those that carry the heat.", "Half of the heat is carried by phonons below 207 cm⁻¹, and nine tenths below 426, in a spectrum that reaches 558. Half is carried by free paths of over 0.53 nm, in modes that hold 9.3% of the heat capacity. Half is carried by phonons that are faster than 2.5 km/s, and half by those that live longer than 0.29 ps. These medians follow whichever modes still carry the heat, so more scattering can raise them. Those figures are of the mean over directions. In the worst one, half of the heat is carried by modes that hold 0.08% of the heat capacity, and the carriers' velocities have a median component that way of 1.4 km/s, and their lifetimes a median of 1.3 ps. In the best, those are 4.4%, 2.2 km/s and 0.27 ps.", "By frequency, in steps of 50 cm⁻¹ from zero, the shares of the heat are 16, 8, 16, 5, 20, 8, 6, 7, 8 and 2%, with 4% above 500. By branch, counted from the lowest at each wavevector, the first 6 carry 6, 8, 2, 1, 1 and 1%, and the other 21 together 81%.", "These are the 8 modes with the largest shares of the heat on this mesh of 1,014 wavevectors, each with its number of equivalent wavevectors, its frequency, speed and lifetime, and their joint share: branch 2 at q = (1/13, 0, 0), ×4, 17 cm⁻¹, 2.5 km/s, 8.3 ps, 3.0%; branch 2 at q = (1/13, 1/13, 0), ×4, 24 cm⁻¹, 2.7 km/s, 4.3 ps, 1.4%; branch 1 at q = (1/13, 0, 1/3), ×8, 19 cm⁻¹, 2.0 km/s, 3.6 ps, 1.3%; branch 3 at q = (0, 0, 1/3), ×2, 22 cm⁻¹, 3.6 km/s, 3.8 ps, 1.3%; branch 1 at q = (1/13, 0, 0), ×4, 14 cm⁻¹, 2.4 km/s, 3.4 ps, 1.1%; branch 20 at q = (6/13, 2/13, 2/3), ×16, 206 cm⁻¹, 3.2 km/s, 0.60 ps, 0.8%; branch 20 at q = (6/13, 2/13, 1/3), ×16, 206 cm⁻¹, 3.1 km/s, 0.55 ps, 0.7%; branch 2 at q = (2/13, 1/13, 0), ×8, 37 cm⁻¹, 2.2 km/s, 1.9 ps, 0.7%. The modes nearest Γ also stand for the longer waves that the mesh misses, so their shares, and those of the lowest frequencies, depend on the mesh. The four-phonon rates are sampled at random, so the lifetime and share of a mode that is scattered mostly that way can be far off.", "It would be 42% higher without four-phonon scattering, the same with one isotope of each element, and the same by relaxation times, which treat every collision as resisting the flow. Tunnelling between modes gives 43% of it, or 0.28 W/(m K), which is left out of the shares of the heat above. Our own correction for the longest sound waves, which phono3py's mesh samples poorly, gives 2% of the conductivity. In grains of 100 nm, whose walls scatter every phonon, it is 0.64 W/(m K), or 98% as much. Of the heat in those grains, tunnelling aside, half is carried below 211 cm⁻¹ and nine tenths below 426, and the lowest three branches carry 15%. With the bulk crystal's tunnelling, the conductivity within such a grain is 0.83 W/(m K) along a, 0.83 along b and 0.28 along c. Tunnelling isn't calculated again for the mean values without four-phonon scattering, with one isotope of each element and in grains, but is held at 0.28 W/(m K).", "By the fitted force constants, the lowest optical mode at Γ is 43 cm⁻¹, moving the atoms mostly perpendicular to c, with 64% of its kinetic energy on Cu and 30% on Se; and the lowest mode of the waves that double the cell, at the zone-boundary point q = (0, 0, 1), is 32 cm⁻¹, moving the atoms mostly perpendicular to c, with 37% of its kinetic energy on Cu, 27% on Se and 24% on Sr. Under 40 cm⁻¹ the fit can be off by tens of cm⁻¹, and can hide a weak instability.", "At 600 K its phonons are strongly damped. Heat then also shifts their frequencies, which is left out, and can change the value by a third or more.", "A separate calculation of its harmonic spectrum, by frozen waves, found no imaginary mode at its own wavevectors.", "The remaining notes are on the crystal's structure and ground state.", "Without a U, the gap in r²SCAN of a compound with moments on an open d shell can be several times too narrow."]}, "run_times": {"this_property": ["Drawing of randomly displaced supercells: 1 s on 4 vCPUs (AMD EPYC).", "r²SCAN single point, 50 runs (spin-polarised): from 3.0 min (54 atoms, 2×2×2 k-mesh) to 27 min (90 atoms, 16 k-points) on 16 vCPUs (AMD EPYC), summing to 9.5 h.", "PBEsol+U single point, 4 runs (18 atoms, spin-polarised): from 9 s (24 k-points, light settings) to 15 s (36 k-points) on 4 vCPUs (AMD EPYC), summing to 45 s.", "PBEsol+U single point, 2 runs (18 atoms, spin-polarised): 20 s (160 k-points) and 31 s (192 k-points) on 16 vCPUs (AMD EPYC).", "PBEsol+U search for the lowest filling of the orbitals, 2 runs (18 atoms, 15 k-points, spin-polarised, light settings): 5 to 55 s each on 4 vCPUs (AMD EPYC).", "PBEsol+U relaxation (18 atoms, 75 k-points, spin-polarised, 6 steps): 24 s on 16 vCPUs (AMD EPYC).", "PBEsol+U single point with band energies, 2 runs (18 atoms, 160 k-points, spin-polarised): 20 s (bands at 4 k-points) and 38 s (bands at 99 k-points) on 16 vCPUs (AMD EPYC).", "PBEsol+U DFPT permittivity and Born charges with their ground state, 2 runs (18 atoms, spin-polarised): 12 min (72 k-points, 576-point k-mesh for the field's response in a reduced basis) and 24 min (288 k-points, 672-point k-mesh for the field's response in a reduced basis) on 32 vCPUs (Intel Xeon).", "phono3py and FourPhonon, phonon Boltzmann transport with three-phonon scattering and randomly sampled four-phonon processes, after a fit of force constants to given forces (9 atoms, 1,014 three-phonon q-points): 3.3 min on 16 vCPUs (Intel Xeon).", "Together these used 173 vCPU-hours."]}}